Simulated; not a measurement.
{"material": "amorphous SiO₂/largely crystalline HfO₂ with an oxide layer of 75% Pm and 25% Mg", "family": "dipole layers between amorphous silica and largely crystalline hafnia", "design": {"dopant": "Pm", "codopant": "Mg", "share": 25}, "added_cations_1e14_per_cm2": {"Mg": 1.81, "Pm": 5.44}, "method": "Learned potentials made this structure. NEP89 quenched the two films, and PET-MAD relaxed them, and then, with every mass set to 25 u, melted the middle of the stack at 5000 K, held it at 3200 K for 4.5 ps, cooled it to 1400 K in 9 ps and then to 100 K, and relaxed it. r²SCAN in our DFT code at 500 eV (PAW, Γ point, dipole correction) then relaxed it for up to 12 steps, towards 0.12 eV/Å. Atoms tagged 0 stayed where the potentials put them, and those tagged 2 moved as one body. The undoped stacks' and crystalline oxides' values were calculated beforehand in our DFT code, with the same PAW files. A threshold shift is the vacuum step of a blank, which is the same stack with a layer of HfO₂, less this stack's. The learned potential is poor for open 4f shells, so it melted La in place of Pm, and only the DFT relaxation tells the two apart. There Pm is trivalent, with its 4f electrons held in the core, so their levels are left out of the gap.", "check_against_measurements": "This method missed its check: for six elements, differences between mean shifts were 0.32 V off, where 0.25 was allowed and predicting no change gives 0.44. That supports a large change's direction, and not its size. The other quantities are unchecked. No measured shift was compared for Pm.", "limits": "There is no silicon channel, gate metal or fixed charge, and the layer was put at the interface by hand. The potentials have no explicit long-range electrostatics. PET-MAD's energies favour large dipoles more than r²SCAN's do, so it probably exaggerates differences between layers. The slab's free faces can set its gap. The melt's height is fixed by an assumed volume for each oxide, which the added thickness mostly repeats.", "note": "This is one small glass. Its step scatters from glass to glass by 0.6 to 1.2 V, depending on the layer, so only the mean of many is a prediction. A state's shares are as our DFT code divides it among the atoms, and another division would give other shares.", "caution": "Some of these results are doubtful; see the notes after them.", "zero_of_the_shifts": "The blank only adds HfO₂ to HfO₂, which should shift nothing, yet its vacuum step lies 0.26 ± 0.05 V from that of the stack with no layer, for an unknown cause. So the zero of these shifts is unsure by about that much, and those from the blank were mostly more negative than the measured ones.", "threshold_shift_of_all_cells_V": {"mean": -0.619, "standard_error": 0.078, "cells": 128, "mean_from_the_stack_with_no_layer": -0.355}, "r2SCAN": {"vacuum_step_hafnia_less_silica_eV": -1.356, "slab_gap_eV": 3.845, "highest_filled_state_shares": {"O": 0.94, "Si": 0.05, "Hf": 0.0, "Pm": 0.0, "Mg": 0.01}, "lowest_empty_state_shares": {"O": 0.41, "Si": 0.0, "Hf": 0.58, "Pm": 0.01, "Mg": 0.0}, "threshold_shift_V": -0.145, "largest_force_left_eV_per_angstrom": 0.113, "dopants": {"Mg": {"effective_coordination_number": 4.44, "oxygen_bond_angstrom": 2.036, "share_of_its_oxygens_on_Si": 0.4, "share_of_its_oxygens_on_Hf": 0.7}, "Pm": {"effective_coordination_number": 5.49, "oxygen_bond_angstrom": 2.396, "share_of_its_oxygens_on_Si": 0.5, "share_of_its_oxygens_on_Hf": 0.56}}, "Si_O_Si_bridges": 39, "oxygens_on_one_Si": 18, "O_O_bonds": 0}, "structure_from_the_learned_potentials": {"cell_angstrom": [10.5, 10.5, 29.0], "elements": "O Si O O O O Si O O O Si O O O Si O O Si O Si O Si O O O Si O Si Si O Si Si O O O O Si O O O O O Si O O O O O Si Si Si Si O O O O O O O O Si O O Si Si Si O O Si O Si O O Hf O Hf Hf Hf Hf O Hf O Hf Hf O O Hf O Hf O Hf O Hf O O Hf O O O Hf O Hf O O O O O O O O O O Hf O O O O O O O O O O O Hf Hf Hf O Hf O O Hf O O O O Hf O Hf O Hf O O O Pm O Mg O O O O O Pm O Mg O Pm O Pm O Pm Pm O", "tags": "0101000010011010010001010111010000100011110111101101010110111110100100111122112212211212121122221111122122211221212221111222122111121211122221211111111111111111111", "positions_angstrom": [[2.121, 7.28, 5.26], [5.984, 8.243, 9.984], [10.264, 1.556, 7.995], [4.655, 1.941, 20.081], [2.691, 8.242, 7.75], [8.355, 8.876, 6.815], [4.831, 10.38, 6.144], [0.05, 10.174, 6.034], [3.011, 0.91, 14.674], [6.27, 8.581, 8.383], [0.687, 0.964, 6.771], [2.609, 9.315, 11.54], [1.536, 2.867, 9.909], [10.127, 7.461, 5.631], [1.231, 8.468, 11.195], [0.096, 8.623, 8.047], [5.405, 4.219, 6.41], [4.688, 5.462, 10.13], [1.073, 3.748, 7.6], [0.381, 2.865, 8.754], [3.674, 9.359, 5.565], [10.442, 7.149, 13.489], [3.021, 3.514, 5.737], [6.835, 0.934, 12.169], [0.8, 4.905, 5.276], [3.847, 10.032, 14.668], [6.843, 8.328, 15.405], [10.124, 9.861, 15.225], [0.868, 6.426, 5.844], [5.492, 4.58, 11.188], [1.425, 3.586, 6.025], [3.498, 0.993, 8.366], [4.831, 1.484, 5.67], [4.603, 10.494, 7.736], [8.964, 3.069, 12.016], [6.742, 6.724, 6.653], [9.913, 8.779, 6.585], [4.023, 2.496, 7.968], [3.063, 0.67, 9.835], [3.081, 5.107, 10.207], [4.168, 1.035, 11.99], [6.772, 6.278, 12.997], [6.857, 8.356, 6.897], [4.824, 7.13, 10.462], [8.939, 6.503, 15.942], [9.568, 3.506, 9.49], [8.431, 5.376, 11.062], [1.055, 6.288, 7.463], [4.081, 5.283, 15.68], [7.852, 6.67, 11.839], [1.317, 7.613, 8.352], [5.483, 0.067, 12.091], [0.813, 2.128, 5.622], [10.446, 9.362, 11.062], [2.126, 0.716, 7.514], [0.866, 10.027, 16.233], [2.648, 3.626, 12.334], [6.137, 9.443, 5.901], [4.999, 9.698, 13.421], [1.477, 7.474, 9.936], [2.742, 0.478, 11.397], [0.528, 4.793, 11.229], [6.629, 9.168, 17.706], [5.452, 5.758, 7.023], [9.535, 4.19, 10.981], [3.242, 7.932, 6.232], [4.287, 6.706, 6.416], [5.556, 9.586, 10.783], [4.372, 2.923, 6.425], [5.309, 5.519, 8.63], [2.012, 4.077, 10.967], [7.347, 7.708, 10.704], [4.586, 5.049, 20.057], [7.173, 6.388, 15.078], [2.823, 3.369, 21.719], [4.573, 4.783, 22.205], [2.876, 5.313, 19.063], [10.022, 3.985, 18.94], [4.573, 10.03, 22.218], [6.327, 5.895, 21.924], [6.572, 8.761, 19.683], [9.822, 3.365, 21.723], [1.073, 4.78, 22.205], [2.927, 9.102, 19.4], [1.062, 4.846, 20.065], [2.822, 0.643, 21.922], [10.439, 7.817, 19.806], [4.572, 8.656, 23.69], [6.875, 3.177, 16.409], [8.069, 3.408, 23.677], [6.478, 5.591, 19.079], [5.091, 4.031, 15.574], [9.824, 2.114, 23.306], [2.822, 8.617, 21.735], [4.569, 3.411, 23.675], [1.074, 10.029, 22.218], [6.761, 1.726, 14.878], [7.867, 10.197, 20.136], [6.197, 3.827, 18.2], [9.923, 4.536, 15.689], [1.456, 1.123, 12.086], [8.075, 4.781, 22.208], [1.072, 6.215, 23.735], [0.699, 3.037, 15.155], [4.573, 0.972, 23.735], [6.32, 3.371, 21.721], [6.32, 8.618, 21.735], [6.596, 6.271, 17.136], [4.992, 6.626, 15.208], [1.074, 0.971, 23.736], [1.076, 3.409, 23.675], [6.874, 1.369, 17.404], [2.823, 7.362, 23.314], [5.183, 7.328, 18.957], [8.078, 6.215, 23.738], [9.823, 0.638, 21.927], [6.325, 0.643, 21.924], [10.142, 8.11, 17.966], [4.852, 9.955, 15.966], [7.944, 7.26, 19.465], [8.15, 4.528, 19.944], [9.824, 5.893, 21.92], [9.821, 8.614, 21.733], [4.573, 6.216, 23.734], [5.158, 7.929, 16.928], [8.072, 10.028, 22.22], [6.323, 2.119, 23.305], [0.411, 2.295, 18.902], [2.815, 2.109, 19.885], [8.814, 3.533, 17.188], [2.829, 3.421, 18.428], [2.824, 2.119, 23.304], [4.694, 9.709, 20.13], [2.822, 5.895, 21.919], [7.839, 4.325, 14.849], [0.995, 9.48, 20.125], [6.856, 0.01, 15.953], [8.073, 0.97, 23.74], [9.824, 7.361, 23.314], [1.073, 8.656, 23.69], [6.325, 7.364, 23.316], [3.279, 8.542, 17.509], [8.068, 8.655, 23.691], [3.01, 8.623, 14.633], [3.726, 7.068, 13.112], [8.777, 9.823, 16.125], [8.364, 8.026, 17.156], [0.186, 5.76, 14.206], [3.536, 5.804, 17.156], [0.428, 5.067, 17.404], [1.848, 7.191, 19.263], [9.063, 7.359, 12.68], [9.476, 0.693, 11.93], [2.621, 0.491, 18.746], [1.955, 2.36, 13.628], [2.902, 5.495, 14.614], [1.423, 7.5, 16.502], [10.487, 8.356, 14.591], [1.569, 1.624, 16.845], [1.225, 7.418, 12.481], [6.805, 1.989, 19.698], [6.64, 3.312, 12.828], [9.896, 0.406, 14.044]]}, "structure_after_r2SCAN": {"cell_angstrom": [10.5, 10.5, 29.0], "elements": "O Si O O O O Si O O O Si O O O Si O O Si O Si O Si O O O Si O Si Si O Si Si O O O O Si O O O O O Si O O O O O Si Si Si Si O O O O O O O O Si O O Si Si Si O O Si O Si O O Hf O Hf Hf Hf Hf O Hf O Hf Hf O O Hf O Hf O Hf O Hf O O Hf O O O Hf O Hf O O O O O O O O O O Hf O O O O O O O O O O O Hf Hf Hf O Hf O O Hf O O O O Hf O Hf O Hf O O O Pm O Mg O O O O O Pm O Mg O Pm O Pm O Pm Pm O", "tags": "0101000010011010010001010111010000100011110111101101010110111110100100111122112212211212121122221111122122211221212221111222122111121211122221211111111111111111111", "positions_angstrom": [[2.121, 7.28, 5.26], [6.114, 8.248, 9.991], [10.264, 1.556, 7.995], [5.324, 1.978, 19.848], [2.691, 8.242, 7.75], [8.355, 8.876, 6.815], [4.831, 10.38, 6.144], [0.05, 10.174, 6.034], [3.4, 1.095, 14.69], [6.27, 8.581, 8.383], [0.687, 0.964, 6.771], [2.814, 9.32, 11.49], [1.523, 2.855, 9.918], [10.127, 7.461, 5.631], [1.388, 8.522, 11.168], [0.096, 8.623, 8.047], [5.405, 4.219, 6.41], [4.797, 5.418, 10.166], [1.073, 3.748, 7.6], [0.381, 2.865, 8.754], [3.674, 9.359, 5.565], [10.708, 7.229, 13.487], [3.021, 3.514, 5.737], [7.029, 1.044, 12.069], [0.8, 4.905, 5.276], [4.167, 10.187, 14.648], [7.288, 8.447, 15.274], [10.438, 9.988, 15.166], [0.868, 6.426, 5.844], [5.641, 4.519, 11.169], [1.425, 3.586, 6.025], [3.498, 0.993, 8.366], [4.831, 1.484, 5.67], [4.603, 10.494, 7.736], [9.126, 3.122, 11.976], [6.742, 6.724, 6.653], [9.913, 8.779, 6.585], [4.023, 2.496, 7.968], [3.061, 0.705, 9.834], [3.183, 5.096, 10.209], [4.342, 1.075, 11.908], [6.896, 6.368, 12.896], [6.857, 8.356, 6.897], [4.996, 7.109, 10.532], [9.242, 6.561, 15.828], [9.591, 3.573, 9.444], [8.556, 5.44, 11.002], [1.055, 6.288, 7.463], [4.443, 5.51, 15.372], [8.031, 6.734, 11.801], [1.317, 7.613, 8.352], [5.691, 0.164, 12.007], [0.813, 2.128, 5.622], [10.62, 9.449, 11.073], [2.126, 0.716, 7.514], [1.254, 10.222, 16.044], [2.709, 3.555, 12.273], [6.137, 9.443, 5.901], [5.238, 9.784, 13.346], [1.526, 7.492, 9.926], [2.899, 0.493, 11.407], [0.631, 4.858, 11.177], [7.022, 9.329, 17.553], [5.452, 5.758, 7.023], [9.647, 4.252, 10.932], [3.242, 7.932, 6.232], [4.287, 6.706, 6.416], [5.701, 9.61, 10.759], [4.372, 2.923, 6.425], [5.309, 5.519, 8.63], [2.088, 4.083, 10.945], [7.532, 7.787, 10.669], [4.956, 5.133, 19.822], [7.492, 6.479, 14.938], [3.324, 3.441, 21.514], [5.075, 4.855, 22.0], [3.235, 5.34, 18.786], [10.41, 4.126, 18.76], [5.074, 10.102, 22.013], [6.829, 5.967, 21.72], [7.05, 8.876, 19.486], [10.323, 3.438, 21.518], [1.574, 4.853, 22.0], [3.39, 9.162, 19.23], [1.54, 4.838, 19.877], [3.324, 0.715, 21.717], [10.891, 7.936, 19.559], [5.073, 8.729, 23.485], [7.237, 3.332, 16.256], [8.57, 3.48, 23.473], [6.856, 5.662, 18.891], [5.55, 4.324, 15.26], [10.325, 2.187, 23.102], [3.324, 8.689, 21.53], [5.071, 3.483, 23.471], [1.575, 10.101, 22.013], [7.034, 1.876, 14.756], [8.353, 10.318, 19.927], [6.55, 3.894, 18.067], [10.273, 4.637, 15.587], [1.628, 1.074, 12.176], [8.576, 4.853, 22.003], [1.574, 6.287, 23.531], [1.014, 3.076, 15.158], [5.075, 1.044, 23.53], [6.821, 3.443, 21.516], [6.822, 8.69, 21.53], [6.878, 6.307, 16.943], [5.301, 6.917, 15.05], [1.575, 1.043, 23.532], [1.577, 3.482, 23.471], [7.353, 1.52, 17.264], [3.325, 7.434, 23.109], [5.64, 7.436, 18.8], [8.58, 6.287, 23.534], [10.324, 0.71, 21.722], [6.826, 0.716, 21.72], [10.651, 8.227, 17.713], [5.258, 10.078, 15.866], [8.437, 7.38, 19.19], [8.552, 4.588, 19.769], [10.326, 5.965, 21.716], [10.322, 8.687, 21.528], [5.074, 6.288, 23.529], [5.582, 8.083, 16.785], [8.573, 10.101, 22.015], [6.825, 2.191, 23.1], [0.532, 2.362, 18.538], [3.514, 2.154, 19.736], [9.091, 3.78, 17.083], [3.213, 3.401, 18.231], [3.325, 2.192, 23.099], [5.156, 9.782, 19.946], [3.323, 5.967, 21.715], [8.224, 4.415, 14.658], [1.468, 9.565, 19.926], [7.278, 0.146, 15.825], [8.575, 1.042, 23.535], [10.326, 7.433, 23.109], [1.575, 8.728, 23.485], [6.826, 7.436, 23.111], [3.681, 8.607, 17.344], [8.57, 8.727, 23.487], [3.26, 8.826, 14.586], [4.056, 7.438, 12.976], [9.169, 9.963, 16.163], [8.822, 8.126, 16.998], [0.622, 5.891, 14.229], [3.787, 5.847, 16.856], [0.833, 5.216, 17.27], [2.266, 7.236, 19.091], [9.264, 7.296, 12.737], [9.756, 0.821, 11.903], [3.084, 0.58, 18.622], [2.188, 2.372, 13.648], [3.347, 5.698, 14.224], [1.861, 7.656, 16.297], [10.762, 8.46, 14.565], [1.924, 1.732, 16.827], [1.449, 7.503, 12.454], [7.456, 2.131, 19.479], [6.909, 3.366, 12.806], [9.978, 0.453, 13.978]]}, "notes_on_the_results": {"known_limit": "Where our DFT code holds a lanthanide's 4f shell in the core, it uses pslibrary's PAW files with an added f projector. That projector was set by agreement with VASP, so a repeat in VASP isn't wholly independent. "}, "run_times": ["melt and quench of 2 cells with the learned potential PET-MAD, 64 runs (163 atoms): 2,687 to 6,973 s each on 4 vCPUs (AMD EPYC, Intel Xeon).", "r²SCAN relaxation in our DFT code, 128 runs (163 atoms): 160 to 1,145 s each on 16 vCPUs (AMD EPYC, Intel Xeon).", "HSE06 single point in our DFT code, 4 runs (163 atoms): 549 to 961 s each on 16 vCPUs (AMD EPYC, Intel Xeon)."]}